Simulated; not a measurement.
{"series": "A molecule breaks one of a surface atom's bonds (the proton's relay: none; the surface: Si(111), with one H on each top Si atom; the site: 1; the bond: to *Si (a back bond); the atom's end groups: Cl₃; the atom's bonds to the solid: 1; the added atom: Si)", "what_changes": "the etchant", "about": "These values are gathered from the members' own records, and the series may have further members that aren't given here. A pair of members is compared in the methods that have both. The methods disagree on it if two put it in opposite orders, each by more than any stated margin, and it's otherwise too close to tell if one is within that margin. Signs are counted likewise. A percentage is null where the mean size is within the margin. Agreement between methods doesn't show that they're right.", "quantities": [{"quantity": "the barrier from the lowest earlier minimum on the surface to the saddle, in eV", "methods_and_checks": ["Plane-wave PAW DFT on slabs in the DFT code, with no zero-point terms. A learned potential proposed the structures, r²SCAN+rVV10 converged them, and any other method is a single point on those. Where 17 saddles from the same search were set against experiments, mostly for small molecules on silicon and metals, r²SCAN+rVV10's energy from the gas was off by 0.38 eV on average (70% of their mean size), and too low in 16. Against seven measured activation energies of eliminations from silanes, halodisilanes and germanes in the gas, r²SCAN+rVV10 with zero-point terms was off by 0.18 eV on average (8%), and missed our mark on the changes between like reactions (0.28 eV off, or about 100% of their mean size). On those molecules ωB97M-V (7%) and CCSD(T) (5%) met our marks. The highest step of one atom's removal didn't predict the measured activation energies of eight whole etches of Si and SiO₂, and missed our mark. Three of those, all by halogens or their atoms, had a stage for which no path to a stable product was found, and the other five were off by 0.8 eV on average (about 80%). RPBE has no dispersion term, so can put a state that dispersion binds, as it does a large adsorbed molecule, far too high. The methods' agreement is therefore also counted without it. A value “on a cluster” is a hybrid's on the slab, corrected to the named method on a cluster that is cut from it, and so isn't independent of that hybrid's."], "members": [{"member": "Cl₂", "note": "Its own record lists a doubt.", "r²SCAN+rVV10": 1.14, "CCSD(T) on a cluster": 1.61, "HSE06-D3(BJ)": 1.36, "rev-vdW-DF2": 1.02, "RPBE": 1.14, "ωB97M-V on a cluster": 1.69}, {"member": "HCl", "r²SCAN+rVV10": 2.11, "CCSD(T) on a cluster": 2.47, "HSE06-D3(BJ)": 2.25, "rev-vdW-DF2": 2.03, "RPBE": 2.25, "ωB97M-V": 2.41}, {"member": "HF", "r²SCAN+rVV10": 1.8, "CCSD(T) on a cluster": 2.2, "HSE06-D3(BJ)": 2.03, "rev-vdW-DF2": 1.78, "RPBE": 1.92, "ωB97M-V": 2.07}], "agreement": {"margin": 0.03, "all methods but CCSD(T) on a cluster and RPBE and ωB97M-V on a cluster": {"on_each_member's_sign": {"agree": 3, "disagree": 0}, "on_each_pair's_order": {"agree": 3, "disagree": 0}}, "all methods": {"on_each_member's_sign": {"agree": 3, "disagree": 0}, "on_each_pair's_order": {"agree": 3, "disagree": 0}}, "HSE06-D3(BJ) against r²SCAN+rVV10": {"on_each_member's_sign": {"agree": 3, "disagree": 0}, "on_each_pair's_order": {"agree": 3, "disagree": 0}, "mean_difference": 0.197, "mean_absolute_difference_as_percent_of_the_mean_size": 11.7, "mean_absolute_difference_in_changes_between_members_as_percent_of_their_mean_size": 9.3}, "rev-vdW-DF2 against r²SCAN+rVV10": {"on_each_member's_sign": {"agree": 3, "disagree": 0}, "on_each_pair's_order": {"agree": 3, "disagree": 0}, "mean_difference": -0.0733, "mean_absolute_difference_as_percent_of_the_mean_size": 4.4, "mean_absolute_difference_in_changes_between_members_as_percent_of_their_mean_size": 10.3}, "ωB97M-V against r²SCAN+rVV10": {"on_each_member's_sign": {"agree": 2, "disagree": 0}, "on_each_pair's_order": {"agree": 1, "disagree": 0}, "mean_difference": 0.285, "mean_absolute_difference_as_percent_of_the_mean_size": 14.6, "mean_absolute_difference_in_changes_between_members_as_percent_of_their_mean_size": 9.7}, "CCSD(T) on a cluster against r²SCAN+rVV10": {"on_each_member's_sign": {"agree": 3, "disagree": 0}, "on_each_pair's_order": {"agree": 3, "disagree": 0}, "mean_difference": 0.41, "mean_absolute_difference_as_percent_of_the_mean_size": 24.4, "mean_absolute_difference_in_changes_between_members_as_percent_of_their_mean_size": 11.3}, "RPBE against r²SCAN+rVV10": {"on_each_member's_sign": {"agree": 3, "disagree": 0}, "on_each_pair's_order": {"agree": 3, "disagree": 0}, "mean_difference": 0.0867, "mean_absolute_difference_as_percent_of_the_mean_size": 5.1, "mean_absolute_difference_in_changes_between_members_as_percent_of_their_mean_size": 14.4}}}, {"quantity": "the largest rise on the whole way from the reactants to the products, any desorption included, in eV", "methods_and_checks": ["Plane-wave PAW DFT on slabs in the DFT code, with no zero-point terms. A learned potential proposed the structures, r²SCAN+rVV10 converged them, and any other method is a single point on those. Where 17 saddles from the same search were set against experiments, mostly for small molecules on silicon and metals, r²SCAN+rVV10's energy from the gas was off by 0.38 eV on average (70% of their mean size), and too low in 16. Against seven measured activation energies of eliminations from silanes, halodisilanes and germanes in the gas, r²SCAN+rVV10 with zero-point terms was off by 0.18 eV on average (8%), and missed our mark on the changes between like reactions (0.28 eV off, or about 100% of their mean size). On those molecules ωB97M-V (7%) and CCSD(T) (5%) met our marks. The highest step of one atom's removal didn't predict the measured activation energies of eight whole etches of Si and SiO₂, and missed our mark. Three of those, all by halogens or their atoms, had a stage for which no path to a stable product was found, and the other five were off by 0.8 eV on average (about 80%). RPBE has no dispersion term, so can put a state that dispersion binds, as it does a large adsorbed molecule, far too high. The methods' agreement is therefore also counted without it. A value “on a cluster” is a hybrid's on the slab, corrected to the named method on a cluster that is cut from it, and so isn't independent of that hybrid's."], "members": [{"member": "Cl₂", "note": "Its own record lists a doubt.", "r²SCAN+rVV10": 1.14, "CCSD(T) on a cluster": 1.61, "HSE06-D3(BJ)": 1.36, "rev-vdW-DF2": 1.02, "RPBE": 1.37, "ωB97M-V on a cluster": 1.69}, {"member": "HCl", "r²SCAN+rVV10": 2.11, "CCSD(T) on a cluster": 2.47, "HSE06-D3(BJ)": 2.25, "rev-vdW-DF2": 2.03, "RPBE": 2.31, "ωB97M-V": 2.41}, {"member": "HF", "r²SCAN+rVV10": 1.8, "CCSD(T) on a cluster": 2.2, "HSE06-D3(BJ)": 2.03, "rev-vdW-DF2": 1.78, "RPBE": 1.92, "ωB97M-V": 2.07}], "agreement": {"margin": 0.03, "all methods but CCSD(T) on a cluster and RPBE and ωB97M-V on a cluster": {"on_each_member's_sign": {"agree": 3, "disagree": 0}, "on_each_pair's_order": {"agree": 3, "disagree": 0}}, "all methods": {"on_each_member's_sign": {"agree": 3, "disagree": 0}, "on_each_pair's_order": {"agree": 3, "disagree": 0}}, "HSE06-D3(BJ) against r²SCAN+rVV10": {"on_each_member's_sign": {"agree": 3, "disagree": 0}, "on_each_pair's_order": {"agree": 3, "disagree": 0}, "mean_difference": 0.197, "mean_absolute_difference_as_percent_of_the_mean_size": 11.7, "mean_absolute_difference_in_changes_between_members_as_percent_of_their_mean_size": 9.3}, "rev-vdW-DF2 against r²SCAN+rVV10": {"on_each_member's_sign": {"agree": 3, "disagree": 0}, "on_each_pair's_order": {"agree": 3, "disagree": 0}, "mean_difference": -0.0733, "mean_absolute_difference_as_percent_of_the_mean_size": 4.4, "mean_absolute_difference_in_changes_between_members_as_percent_of_their_mean_size": 10.3}, "ωB97M-V against r²SCAN+rVV10": {"on_each_member's_sign": {"agree": 2, "disagree": 0}, "on_each_pair's_order": {"agree": 1, "disagree": 0}, "mean_difference": 0.285, "mean_absolute_difference_as_percent_of_the_mean_size": 14.6, "mean_absolute_difference_in_changes_between_members_as_percent_of_their_mean_size": 9.7}, "CCSD(T) on a cluster against r²SCAN+rVV10": {"on_each_member's_sign": {"agree": 3, "disagree": 0}, "on_each_pair's_order": {"agree": 3, "disagree": 0}, "mean_difference": 0.41, "mean_absolute_difference_as_percent_of_the_mean_size": 24.4, "mean_absolute_difference_in_changes_between_members_as_percent_of_their_mean_size": 11.3}, "RPBE against r²SCAN+rVV10": {"on_each_member's_sign": {"agree": 3, "disagree": 0}, "on_each_pair's_order": {"agree": 3, "disagree": 0}, "mean_difference": 0.183, "mean_absolute_difference_as_percent_of_the_mean_size": 10.9, "mean_absolute_difference_in_changes_between_members_as_percent_of_their_mean_size": 11.3}}}, {"quantity": "the saddle's energy from the gas, in eV", "methods_and_checks": ["Plane-wave PAW DFT on slabs in the DFT code, with no zero-point terms. A learned potential proposed the structures, r²SCAN+rVV10 converged them, and any other method is a single point on those. Where 17 saddles from the same search were set against experiments, mostly for small molecules on silicon and metals, r²SCAN+rVV10's energy from the gas was off by 0.38 eV on average (70% of their mean size), and too low in 16. Against seven measured activation energies of eliminations from silanes, halodisilanes and germanes in the gas, r²SCAN+rVV10 with zero-point terms was off by 0.18 eV on average (8%), and missed our mark on the changes between like reactions (0.28 eV off, or about 100% of their mean size). On those molecules ωB97M-V (7%) and CCSD(T) (5%) met our marks. The highest step of one atom's removal didn't predict the measured activation energies of eight whole etches of Si and SiO₂, and missed our mark. Three of those, all by halogens or their atoms, had a stage for which no path to a stable product was found, and the other five were off by 0.8 eV on average (about 80%). RPBE has no dispersion term, so can put a state that dispersion binds, as it does a large adsorbed molecule, far too high. The methods' agreement is therefore also counted without it. A value “on a cluster” is a hybrid's on the slab, corrected to the named method on a cluster that is cut from it, and so isn't independent of that hybrid's."], "members": [{"member": "Cl₂", "note": "Its own record lists a doubt.", "r²SCAN+rVV10": 0.87, "CCSD(T) on a cluster": 1.33, "HSE06-D3(BJ)": 1.07, "rev-vdW-DF2": 0.74, "RPBE": 1.37, "ωB97M-V on a cluster": 1.42}, {"member": "HCl", "r²SCAN+rVV10": 1.92, "CCSD(T) on a cluster": 2.27, "HSE06-D3(BJ)": 2.02, "rev-vdW-DF2": 1.83, "RPBE": 2.31, "ωB97M-V": 2.21}, {"member": "HF", "r²SCAN+rVV10": 1.58, "CCSD(T) on a cluster": 2.03, "HSE06-D3(BJ)": 1.84, "rev-vdW-DF2": 1.59, "RPBE": 1.91, "ωB97M-V": 1.89}], "agreement": {"margin": 0.03, "all methods but CCSD(T) on a cluster and RPBE and ωB97M-V on a cluster": {"on_each_member's_sign": {"agree": 3, "disagree": 0}, "on_each_pair's_order": {"agree": 3, "disagree": 0}}, "all methods": {"on_each_member's_sign": {"agree": 3, "disagree": 0}, "on_each_pair's_order": {"agree": 3, "disagree": 0}}, "HSE06-D3(BJ) against r²SCAN+rVV10": {"on_each_member's_sign": {"agree": 3, "disagree": 0}, "on_each_pair's_order": {"agree": 3, "disagree": 0}, "mean_difference": 0.187, "mean_absolute_difference_as_percent_of_the_mean_size": 12.8, "mean_absolute_difference_in_changes_between_members_as_percent_of_their_mean_size": 15.2}, "rev-vdW-DF2 against r²SCAN+rVV10": {"on_each_member's_sign": {"agree": 3, "disagree": 0}, "on_each_pair's_order": {"agree": 3, "disagree": 0}, "mean_difference": -0.07, "mean_absolute_difference_as_percent_of_the_mean_size": 5.3, "mean_absolute_difference_in_changes_between_members_as_percent_of_their_mean_size": 13.3}, "ωB97M-V against r²SCAN+rVV10": {"on_each_member's_sign": {"agree": 2, "disagree": 0}, "on_each_pair's_order": {"agree": 1, "disagree": 0}, "mean_difference": 0.3, "mean_absolute_difference_as_percent_of_the_mean_size": 17.1, "mean_absolute_difference_in_changes_between_members_as_percent_of_their_mean_size": 5.9}, "CCSD(T) on a cluster against r²SCAN+rVV10": {"on_each_member's_sign": {"agree": 3, "disagree": 0}, "on_each_pair's_order": {"agree": 3, "disagree": 0}, "mean_difference": 0.42, "mean_absolute_difference_as_percent_of_the_mean_size": 28.8, "mean_absolute_difference_in_changes_between_members_as_percent_of_their_mean_size": 10.5}, "RPBE against r²SCAN+rVV10": {"on_each_member's_sign": {"agree": 3, "disagree": 0}, "on_each_pair's_order": {"agree": 3, "disagree": 0}, "mean_difference": 0.407, "mean_absolute_difference_as_percent_of_the_mean_size": 27.9, "mean_absolute_difference_in_changes_between_members_as_percent_of_their_mean_size": 16.2}}}, {"quantity": "the adsorption energy, in eV", "methods_and_checks": ["Plane-wave PAW DFT on slabs in the DFT code, with no zero-point terms. A learned potential proposed the structures, r²SCAN+rVV10 converged them, and any other method is a single point on those. Where 17 saddles from the same search were set against experiments, mostly for small molecules on silicon and metals, r²SCAN+rVV10's energy from the gas was off by 0.38 eV on average (70% of their mean size), and too low in 16. Against seven measured activation energies of eliminations from silanes, halodisilanes and germanes in the gas, r²SCAN+rVV10 with zero-point terms was off by 0.18 eV on average (8%), and missed our mark on the changes between like reactions (0.28 eV off, or about 100% of their mean size). On those molecules ωB97M-V (7%) and CCSD(T) (5%) met our marks. The highest step of one atom's removal didn't predict the measured activation energies of eight whole etches of Si and SiO₂, and missed our mark. Three of those, all by halogens or their atoms, had a stage for which no path to a stable product was found, and the other five were off by 0.8 eV on average (about 80%). RPBE has no dispersion term, so can put a state that dispersion binds, as it does a large adsorbed molecule, far too high. The methods' agreement is therefore also counted without it. A value “on a cluster” is a hybrid's on the slab, corrected to the named method on a cluster that is cut from it, and so isn't independent of that hybrid's."], "members": [{"member": "Cl₂", "note": "Its own record lists a doubt.", "r²SCAN+rVV10": -0.27, "CCSD(T) on a cluster": -0.27, "HSE06-D3(BJ)": -0.29, "rev-vdW-DF2": -0.28, "RPBE": 0.23, "ωB97M-V on a cluster": -0.28}, {"member": "HCl", "r²SCAN+rVV10": -0.2, "CCSD(T) on a cluster": -0.2, "HSE06-D3(BJ)": -0.23, "rev-vdW-DF2": -0.19, "RPBE": 0.06, "ωB97M-V": -0.21}, {"member": "HF", "r²SCAN+rVV10": -0.22, "CCSD(T) on a cluster": -0.17, "HSE06-D3(BJ)": -0.18, "rev-vdW-DF2": -0.19, "RPBE": -0.01, "ωB97M-V": -0.19}], "agreement": {"margin": 0.03, "all methods but CCSD(T) on a cluster and RPBE and ωB97M-V on a cluster": {"on_each_member's_sign": {"agree": 3, "disagree": 0}, "on_each_pair's_order": {"agree": 2, "disagree": 0, "too_close_to_tell": 1}}, "all methods": {"on_each_member's_sign": {"agree": 0, "disagree": 2, "too_close_to_tell": 1}, "on_each_pair's_order": {"agree": 0, "disagree": 3}}, "HSE06-D3(BJ) against r²SCAN+rVV10": {"on_each_member's_sign": {"agree": 3, "disagree": 0}, "on_each_pair's_order": {"agree": 2, "disagree": 0, "too_close_to_tell": 1}, "mean_difference": -0.00333, "mean_absolute_difference_as_percent_of_the_mean_size": 13.0, "mean_absolute_difference_in_changes_between_members_as_percent_of_their_mean_size": 100.0}, "rev-vdW-DF2 against r²SCAN+rVV10": {"on_each_member's_sign": {"agree": 3, "disagree": 0}, "on_each_pair's_order": {"agree": 2, "disagree": 0, "too_close_to_tell": 1}, "mean_difference": 0.01, "mean_absolute_difference_as_percent_of_the_mean_size": 7.2, "mean_absolute_difference_in_changes_between_members_as_percent_of_their_mean_size": 57.1}, "ωB97M-V against r²SCAN+rVV10": {"on_each_member's_sign": {"agree": 2, "disagree": 0}, "on_each_pair's_order": {"agree": 0, "disagree": 0, "too_close_to_tell": 1}, "mean_difference": 0.01, "mean_absolute_difference_as_percent_of_the_mean_size": 9.5, "mean_absolute_difference_in_changes_between_members_as_percent_of_their_mean_size": null}, "CCSD(T) on a cluster against r²SCAN+rVV10": {"on_each_member's_sign": {"agree": 3, "disagree": 0}, "on_each_pair's_order": {"agree": 2, "disagree": 0, "too_close_to_tell": 1}, "mean_difference": 0.0167, "mean_absolute_difference_as_percent_of_the_mean_size": 7.2, "mean_absolute_difference_in_changes_between_members_as_percent_of_their_mean_size": 71.4}, "RPBE against r²SCAN+rVV10": {"on_each_member's_sign": {"agree": 0, "disagree": 2, "too_close_to_tell": 1}, "on_each_pair's_order": {"agree": 0, "disagree": 2, "too_close_to_tell": 1}, "mean_difference": 0.323, "mean_absolute_difference_as_percent_of_the_mean_size": 140.6, "mean_absolute_difference_in_changes_between_members_as_percent_of_their_mean_size": 414.3}}}, {"quantity": "the reaction energy, in eV", "methods_and_checks": ["Plane-wave PAW DFT on slabs in the DFT code, with no zero-point terms. A learned potential proposed the structures, r²SCAN+rVV10 converged them, and any other method is a single point on those. Where 17 saddles from the same search were set against experiments, mostly for small molecules on silicon and metals, r²SCAN+rVV10's energy from the gas was off by 0.38 eV on average (70% of their mean size), and too low in 16. Against seven measured activation energies of eliminations from silanes, halodisilanes and germanes in the gas, r²SCAN+rVV10 with zero-point terms was off by 0.18 eV on average (8%), and missed our mark on the changes between like reactions (0.28 eV off, or about 100% of their mean size). On those molecules ωB97M-V (7%) and CCSD(T) (5%) met our marks. The highest step of one atom's removal didn't predict the measured activation energies of eight whole etches of Si and SiO₂, and missed our mark. Three of those, all by halogens or their atoms, had a stage for which no path to a stable product was found, and the other five were off by 0.8 eV on average (about 80%). RPBE has no dispersion term, so can put a state that dispersion binds, as it does a large adsorbed molecule, far too high. The methods' agreement is therefore also counted without it. A value “on a cluster” is a hybrid's on the slab, corrected to the named method on a cluster that is cut from it, and so isn't independent of that hybrid's."], "members": [{"member": "Cl₂", "note": "Its own record lists a doubt.", "r²SCAN+rVV10": -3.32, "CCSD(T) on a cluster": -3.15, "HSE06-D3(BJ)": -2.99, "rev-vdW-DF2": -2.99, "RPBE": -3.42, "ωB97M-V on a cluster": -3.2}, {"member": "HCl", "r²SCAN+rVV10": -0.52, "CCSD(T) on a cluster": -0.39, "HSE06-D3(BJ)": -0.19, "rev-vdW-DF2": -0.39, "RPBE": -0.96, "ωB97M-V": -0.44}, {"member": "HF", "r²SCAN+rVV10": -1.06, "CCSD(T) on a cluster": -0.93, "HSE06-D3(BJ)": -0.62, "rev-vdW-DF2": -0.86, "RPBE": -1.42, "ωB97M-V": -0.96}], "agreement": {"margin": 0.03, "all methods but CCSD(T) on a cluster and RPBE and ωB97M-V on a cluster": {"on_each_member's_sign": {"agree": 3, "disagree": 0}, "on_each_pair's_order": {"agree": 3, "disagree": 0}}, "all methods": {"on_each_member's_sign": {"agree": 3, "disagree": 0}, "on_each_pair's_order": {"agree": 3, "disagree": 0}}, "HSE06-D3(BJ) against r²SCAN+rVV10": {"on_each_member's_sign": {"agree": 3, "disagree": 0}, "on_each_pair's_order": {"agree": 3, "disagree": 0}, "mean_difference": 0.367, "mean_absolute_difference_as_percent_of_the_mean_size": 22.4, "mean_absolute_difference_in_changes_between_members_as_percent_of_their_mean_size": 3.9}, "rev-vdW-DF2 against r²SCAN+rVV10": {"on_each_member's_sign": {"agree": 3, "disagree": 0}, "on_each_pair's_order": {"agree": 3, "disagree": 0}, "mean_difference": 0.22, "mean_absolute_difference_as_percent_of_the_mean_size": 13.5, "mean_absolute_difference_in_changes_between_members_as_percent_of_their_mean_size": 7.1}, "ωB97M-V against r²SCAN+rVV10": {"on_each_member's_sign": {"agree": 2, "disagree": 0}, "on_each_pair's_order": {"agree": 1, "disagree": 0}, "mean_difference": 0.09, "mean_absolute_difference_as_percent_of_the_mean_size": 11.4, "mean_absolute_difference_in_changes_between_members_as_percent_of_their_mean_size": 3.7}, "CCSD(T) on a cluster against r²SCAN+rVV10": {"on_each_member's_sign": {"agree": 3, "disagree": 0}, "on_each_pair's_order": {"agree": 3, "disagree": 0}, "mean_difference": 0.143, "mean_absolute_difference_as_percent_of_the_mean_size": 8.8, "mean_absolute_difference_in_changes_between_members_as_percent_of_their_mean_size": 1.4}, "RPBE against r²SCAN+rVV10": {"on_each_member's_sign": {"agree": 3, "disagree": 0}, "on_each_pair's_order": {"agree": 3, "disagree": 0}, "mean_difference": -0.3, "mean_absolute_difference_as_percent_of_the_mean_size": 18.4, "mean_absolute_difference_in_changes_between_members_as_percent_of_their_mean_size": 12.1}}}]}